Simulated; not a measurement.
{"formula": "CaNiTa2N4", "space_group": "Cmcm", "property": "optical response and colour of a metal", "method": {"name": "r²SCAN", "program": "dft", "known_error": "In our tests on 21 metals, its reflectance near 633 nm missed the measured one by 4 percentage points in the median, but by 19 to 28 in copper, TiN and AuAl₂, and in an earlier test by 38 in VN."}, "notes": ["The spectrum is that of independent particles, without local fields or spin–orbit coupling. The free electrons' damping isn't calculated, but taken as 0.1 eV. The transitions between bands are smeared by 0.1 eV, and their lifetimes, which would smooth peaks and dips, are left out.", "A reflectance is a flat surface's at normal incidence, and the colour is that of its mirror reflection in daylight. They and ε are means over polarisations. The film is free-standing and has that mean ε, and the sunlight is AM1.5G. The sphere is far smaller than the wavelength, and a value for a range is a mean over photon energy.", "The lowest plasmon is taken as the first energy at which ε₁ rises through zero with an ε₂ under 2, or under 5 if that zero is sharp. The strongest peak of energy loss can lie far higher. Over 8 eV ε₁ often grazes zero, so the plasmon can be many eV wide, and another zero could have counted. Its energy hasn't been tested against measurement."], "structure": {"cell": {"a": 3.127, "b": 10.517, "c": 10.811}, "sites": [["Ca", "4c", 0, 0.1089, 0.25], ["Ni", "4c", 0, 0.8387, 0.25], ["Ta", "8f", 0, 0.3686, 0.0615], ["N", "4a", 0, 0, 0], ["N", "4c", 0, 0.4453, 0.25], ["N", "8f", 0, 0.2678, 0.6051]], "relaxed_in": "r²SCAN", "starting_structure": "a calculated one from the Alexandria database"}, "values": {"unscreened_plasma_energy_of_free_electrons_eV": 1.54, "least_unscreened_plasma_energy_over_polarisations_eV": 0.97, "polarisation_of_plasmon_and_onset": "along c", "lowest_plasmon_eV": 14.1, "interband_onset_eV": null, "reflectance_percent": {"450 nm": 40, "550 nm": 41, "633 nm": 38, "650 nm": 37}, "permittivity_at_633_nm": {"ε1": 16, "ε2": 8.4}, "interband_ε2": {"0.5 eV": 43, "0.75 eV": 15, "1 eV": 6.9, "1.25 eV": 4.8, "1.5 eV": 3.7, "2 eV": 9.5, "3 eV": 12, "5 eV": 4.8}, "colour_CIELAB": {"L*": 70, "a*": -2, "b*": 1, "C*": 2}, "sunlight_absorbed_by_an_opaque_piece_percent": 61, "daylight_through_a_10_nm_film_percent": 31, "width_of_hyperbolic_range_eV": 0.26, "absorption_of_a_small_sphere_in_water_um2_per_um3": {"400 to 700 nm": 10, "700 to 1350 nm": 6.2}, "mean_interband_ε2_from_800_to_2500_nm": 12}, "ground_state": {"method": "r²SCAN", "program": "dft", "energy_above_hull_meV_per_atom": 119, "magnetic_order": "none"}, "notes_on_the_results": {"notes": ["The free electrons' plasma energy is 1.54 eV (1.7 along a, 1.0 along b and 1.8 along c). The plasmon is given for light polarised along c, where the crystal conducts best. That polarisation's ε₁ first rises through zero at 0.85 eV, but with an ε₂ of 6.0 that is too damped to count as a plasmon. The lowest zero that is sharp, or has little loss, is the plasmon at 14.10 eV.", "Up to 8 eV, the mean ε₂ of the transitions between bands has local peaks of 14 at 2.6 eV and 8.9 at 7.4 eV. For light polarised along c, the ε₂ of the transitions between bands is already over 1 at 0.3 eV, the lowest energy that is looked at, so no onset is given. A clear window, in which it stays under 1 just above the plasmon, is looked for only where the plasmon lies under 5 eV.", "At 633 nm, by axis, ε is 11 + 5.8i along a, 13 + 7.4i along b and 23 + 12i along c. Depending on the polarisation, it reflects 32% along a, 36% along b and 46% along c, a contrast of 14 points.", "Between 0.5 and 5 eV, a small sphere of it in water absorbs with its most prominent peak at 4.16 eV, where its cross-section for each volume is 42 μm² per μm³ and ε is −2.0 + 6.2i for the polarisation that absorbs most. The sphere's plasmon needs ε₁ near −3.5 and a small ε₂.", "From 0.89 eV to 1.15 eV the crystal is hyperbolic: ε₁ is negative for one polarisation and positive for another, and in both larger in size than ε₂. The loss matters least at 1.04 eV, where ε is −14 + 11i along a, 10 + 3.9i along b and 5.8 + 4.1i along c. Its lower end is set by the negative ε₁, and just beyond it ε is −21 + 22i along a. Its upper end is set by the negative ε₁, and just beyond it ε is −7.5 + 7.5i along a."]}, "run_times": {"this_property": ["r²SCAN single point with independent-particle optics (16 atoms, 324 k-points, 173 bands, k·p interpolation between the k-points): 2.3 min on 4 vCPUs (Intel Xeon)."]}}